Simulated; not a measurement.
{"formula": "Ba2Zn3Sb2O2", "space_group": "I4/mmm", "property": "electric field gradients and quadrupole couplings", "method": {"name": "r²SCAN", "program": "dft", "known_error": "In our tests on 74 crystals, 83 quadrupole couplings of various elements lay typically 10% from the measured ones, and within 25% four times in five, though small ones can be far off."}, "notes": ["The gradients are for atoms at rest. Vzz is the tensor's principal value of largest size. A coupling is the size of eQVzz/h, for the isotope's tabulated quadrupole moment Q (Stone, IAEA, INDC(NDS)-0833, 2021). A site's number counts its element's sites in the structure's order.", "Spin–orbit coupling is left out, which can move the gradients at and beside Sb. In our tests it moved some heavy elements' by next to nothing, and Bi's in Bi₂Se₃ by over half."], "caution": "Some of these results are doubtful; see the notes after them.", "values": {"sites": {"Ba": {"Vzz_1e21_V_per_m2": 0.85, "asymmetry": 0.0, "isotope": "137Ba", "quadrupole_coupling_size_MHz": 4.87, "highest_NQR_line_MHz": 2.44}, "Zn1": {"Vzz_1e21_V_per_m2": 11.6, "asymmetry": 0.0, "isotope": "67Zn", "quadrupole_coupling_size_MHz": 34.2, "highest_NQR_line_MHz": 10.3}, "Zn2": {"Vzz_1e21_V_per_m2": -1.54, "asymmetry": 0.0, "isotope": "67Zn", "quadrupole_coupling_size_MHz": 4.55, "highest_NQR_line_MHz": 1.37}, "Sb": {"Vzz_1e21_V_per_m2": 5.46, "asymmetry": 0.0, "Vzz_axis": "along c", "isotope": "121Sb", "quadrupole_coupling_size_MHz": 71.7, "highest_NQR_line_MHz": 21.5}, "O": {"Vzz_1e21_V_per_m2": 8.26, "asymmetry": 0.35, "isotope": "17O", "quadrupole_coupling_size_MHz": 5.12, "highest_NQR_line_MHz": 1.5}}}, "structure": {"cell": {"a": 4.298, "c": 20.866}, "sites": [["Ba", "4e", 0, 0, 0.4174], ["Zn", "2a", 0, 0, 0], ["Zn", "4d", 0, 0.5, 0.25], ["Sb", "4e", 0, 0, 0.171], ["O", "4c", 0, 0.5, 0]], "relaxed_in": "r²SCAN", "starting_structure": "a calculated one from the Alexandria database"}, "ground_state": {"method": "r²SCAN", "program": "dft", "energy_above_hull_meV_per_atom": 65, "magnetic_order": "none"}, "notes_on_the_results": {"notes": ["By Löwdin's projections, Sb's p orbital along the axis of Vzz holds 1.46 electrons, and the two across it 1.45 each on average. These counts move charge from anions to cations, so they compare only between sites with like neighbours, and to about 0.03 electron. In our tests an imbalance of under 0.2 electron followed the gradient poorly.", "At Ba, Zn1, Zn2 and O, a coarser mesh of k-points may change the gradient by up to a quarter, or by 0.04 × 10²¹ V/m² where it is small.", "The remaining notes are on the crystal's structure and ground state.", "The ground state's bands, in r²SCAN, touch or overlap only slightly, and that functional can close a real gap."]}, "run_times": {"this_property": ["r²SCAN single point with electric field gradients, 2 runs (9 atoms): 10 s (1,125 k-points) and 16 s (2,048 k-points) on 16 vCPUs (AMD EPYC).", "r²SCAN single point (9 atoms, 512 k-points): 18 s on 4 vCPUs (AMD EPYC).", "Together these used 8.1 vCPU-minutes."]}}